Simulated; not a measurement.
{"formula": "La2CrPd3As4", "space_group": "P-4m2", "property": "plasma frequency and Fermi velocity", "method": {"name": "r²SCAN", "program": "The DFT code and BoltzTraP2 26.3.1", "known_error": "In our tests on 28 metals, its plasma frequencies missed the measured ones by 13% in the median and were mostly too high, most of all in the magnets Fe and FeSn, at 1.7 and 2.6 times the measured."}, "notes": ["BoltzTraP2 interpolated the bands from 660 irreducible k-points. The sums over the Fermi surface are at 300 K, without spin–orbit coupling. The plasma frequency is Drude's, unscreened. All electrons are taken to have one mean free path λ, which isn't calculated. Correlations that make electrons heavier are left out.", "These are the figures of the magnetic order that is given, and can change much with that order.", "The remaining notes are on the crystal's structure and ground state.", "r²SCAN puts the magnetic metals Cr, Fe and Co too low in energy beside many of their compounds, so one that has been made can seem unstable, most of all where that element is among its competing phases.", "r²SCAN can give a metal moments that are too large, or that the real one lacks, and can choose the wrong order."], "values": {"plasma_frequency_eV": 3.29, "rms_fermi_velocity_1e5_m_per_s": 4.82, "resistivity_times_mean_free_path_1e-16_ohm_m2": 23.6, "lowest_plasma_frequency_eV": 2.1, "highest_plasma_frequency_eV": 3.75, "resistivity_times_mean_free_path_along_best_axis_1e-16_ohm_m2": 18.2, "resistivity_times_mean_free_path_along_worst_axis_1e-16_ohm_m2": 58.4, "spin_polarisation_of_current_percent": 11}, "structure": {"cell": {"a": 4.443, "c": 10.065}, "sites": [["La", "2g", 0, 0.5, 0.2576], ["Cr", "1a", 0, 0, 0], ["Pd", "1b", 0.5, 0.5, 0], ["Pd", "2g", 0, 0.5, 0.6173], ["As", "1c", 0.5, 0.5, 0.5], ["As", "1d", 0, 0, 0.5], ["As", "2g", 0, 0.5, 0.8668]], "relaxed_in": "r²SCAN", "starting_structure": "a calculated one from the Alexandria database"}, "ground_state": {"method": "r²SCAN", "program": "dft", "energy_above_hull_meV_per_atom": 56, "magnetic_order": "ferromagnetic"}, "notes_on_the_results": {"notes": ["The plasma frequency is 3.75 eV in the ab plane and 2.10 along c, with a root mean square of 3.29.", "The resistivity times λ is 18.2 × 10⁻¹⁶ Ω m² in the ab plane and 58.4 along c, with a harmonic mean of 23.6.", "The mean plasma frequency is 2.45 eV for the majority spin and 2.20 eV for the minority spin, which add in squares. In these sums the two spins have 0.20 and 0.16 states per eV and atom, with root-mean-square velocities of 4.81 and 4.84 × 10⁵ m/s. With one relaxation time, the current's spin polarisation is 11%, in favour of the majority spin."]}, "run_times": {"this_property": ["r²SCAN single point with band energies, 8 runs (10 atoms, 512 k-points, spin-polarised): from 27 s (bands at 50 k-points) to 62 s (bands at 320 k-points) on 16 vCPUs (AMD EPYC), summing to 6.1 min.", "BoltzTraP2, band interpolation and Boltzmann transport, 4 runs (10 atoms, 12 bands): from 4 s (50 irreducible k-points) to 9 s (660 irreducible k-points) on 4 vCPUs (Intel Xeon), summing to 25 s.", "Together these used 99 vCPU-minutes."]}}